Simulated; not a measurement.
{"subject": "A step of wet etching: the Si–Si bond of Si(OH)₃–SiH₃, attacked in water by H₂O₂ with HF, as an oxidant, with 3 further water molecules", "context": "The cluster is a free molecule that stands for one site of silicon, with no lattice to hold it. The etchant is met in mixtures of HF and H₂O₂. Clusters and etchants are crossed systematically, so this needn't be a workable etch, and one step's rate isn't a film's etch rate.", "cluster_smiles": "O[Si:1](O)(O)[SiH3:2]", "etchant_smiles": "[OH:3][OH:4].F", "numbered_atoms": "1 is the centre, 2 leaves it, and 3 or an atom like it attacks, and parts from 4. Protons on N, O, S and halogens are free to move, so the names are of the starting forms.", "total_charge": 0, "method": {"search": "A learned potential (OrbMol-v2), with a correction for the solvent that we fitted to DFT, searched at random for the complexes, intermediates and saddles, with protons passing directly or by way of the other molecules. It kept only paths on which the named etchant breaks the named bond, though a water may bind the centre too, and which leave the cluster's other bonds whole. So an attack by another of the molecules, on another bond or on a capping group may be faster. Most of that search ran on a quicker network that we taught to copy the potential, which then refined the lowest. All structures are closed shells, so no path by way of radicals, or of the solid's own electrons and holes, was searched.", "structures_and_vibrations": "B3LYP-D4 in PySCF, in a C-PCM continuum of water with SMD's radii (but at least 2 Å for metals), then converged the lowest candidates, followed each saddle downhill to both its ends by relaxations in short steps, and gave the vibrations, by differences of its forces. Its basis is def2-SVP on H to F, and def2-TZVP on heavier atoms without the main groups' f functions, with diffuse functions on N, chalcogens and halogens. Every structure, vibration and energy here is from DFT or beyond. ", "energies": "Final energies are single points by PySCF, in the def2-TZVPD basis with density fitting, in SMD's continuum of water at 25 °C, with SMD18's radii for Br and I and at least 2 Å for each metal. Elements past Kr have def2's scalar-relativistic core potentials, and there is no other relativity, no spin–orbit coupling and no counterpoise correction. The second continuum is C-PCM, with 1.2 times the van der Waals radii (1.32 Å for H, and at least 2.4 Å for metals) and no surface tensions. The values in a vacuum are on the same structures. There most ions with two or more negative charges don't bind their last electrons, which only the basis holds in. CCSD(T) is a composite estimate of its basis limit in a vacuum, with ωB97M-V's solvation energy added: Hartree–Fock in quadruple zeta, MP2's correlation extrapolated from triple and quadruple zeta (both by PySCF), and Psi4's DLPNO-CCSD(T) less its local MP2 in triple zeta, with its normal cut-offs, but for a tight one on pairs and looser ones on triples. The bases are jun-cc-pV(n+d)Z for H, B to F and Al to Cl, cc-pwCVnZ for the d block, and aug-cc-pwCVnZ less its highest diffuse shell for the heavier p block, with core potentials from Cu on. The d block's outer cores and the heavier p block's d shells are correlated, and other cores are frozen. On 14 small reactions of ours, the local approximation was 0.014 eV (0.6% of their mean size) from canonical CCSD(T) on average, and at most 0.04 eV (3%), and bound every complex a little too weakly.", "charges_and_bond_orders": "Charges, Wiberg's bond orders (both in intrinsic atomic orbitals) and frontier levels are ωB97M-V's in SMD. Atoms are numbered by their lines in that point's own structure, and angles are in degrees.", "free_energies": "A free energy adds to each method's energy the zero-point and thermal terms of a rigid rotor and harmonic oscillator, with Grimme's free-rotor entropy for soft modes, at 1 mol/L. Each state is the lowest arrangement that was found for it, with no symmetry number or entropy of conformers, so values are for one bond. Changes of conformer and of hydrogen bonds, the moves of protons away from an intermediate's centre or within the reactants' and products' complexes, and a metal's uptake of water are all taken to be fast.", "barriers_and_rates": "The barrier is the largest rise in free energy along the path, from the separate reactants, their complex, or any intermediate that is reached before that rise's top. B3LYP-D4, with estimated thermal terms, judges which minima off the path are so reached. But where such a minimum seemed deep enough to raise the barrier, and its way in lay within about 30 kJ/mol of that top, ωB97M-V at 25 °C settles it for all methods. Every method's barrier is along the path that is lowest by ωB97M-V, which needn't be its own lowest. Rates are Eyring's, with no tunnelling or recrossing. The continuum is that of pure water at 25 °C at every temperature, which is a rough stand-in for a hot or concentrated bath, and its own entropy is counted in the energy. Bringing molecules together costs a gas's entropy here, so a barrier from the separate reactants probably grows too fast with temperature, by roughly 15 kJ/mol in 100 K, and these rates give no reliable activation energy."}, "known_errors": "These calculations missed their check against measurements, in every method. On 31 measured rates of molecules in water, ωB97M-V's barriers are 13 kJ/mol (17%) off on average, which is over a hundredfold in rate. It orders 49 of 53 clearly different pairs of molecules' rates rightly, but its differences are about as far off as the measured ones are large. Against 19 etch rates of Si, Ge and their compounds, each taken as one site's barrier, it's 27 kJ/mol (30%) off, and orders only 16 of 21 clear pairs rightly, so it doesn't predict selectivities. Its 22 activation energies are 30 kJ/mol (51%) too low on average. No molecule tested an oxidation, fluoride's attack on Si, or any bond of Si or Ge but Si–O, and nothing tested HfO₂, ZrO₂, a low-k film or any III–V compound but AlN. For Si–Si and Si–H bonds, ωB97M-V's barriers are 4 kJ/mol (5%) off on average against five etch rates of silicon, in baths with no oxidant. In our oxidations by peroxides, ωB97M-V is on average 14 kJ/mol (about 12% of the barrier) above CCSD(T) at 100 highest saddles whose O–O is over 1.7 Å, by up to 49, but on average level with it at 292 shorter ones. So a barrier with a long O–O is probably too high, and its choice between two mechanisms with unlike O–O lengths is unreliable. The products' complex is the lowest oxidised form that was found, which may lie further steps beyond the last saddle. In our own tests, three new searches in place of the one, with an earlier and less thorough way of following them up, moved 102 barriers by 4 kJ/mol (6%) on average, 13 of them by over 10, and by at most 26. Converging and vibrating the structures again in a triple-zeta basis on every atom moved 21 smaller cases' barriers by 1.2 kJ/mol (1.4%) on average, and by at most 4. The forces leave out the grid's response. Adding it, on a finer grid, moved 34 structures' free energies by 0.3 kJ/mol on average (0.4% of a typical barrier), and by at most 3.", "separate_reactants": {"about": "The zero of every level is the cluster alone at 1 mol/L, and the etchant together with its waters at 1 mol/L, each in the continuum. That leaves out the coming together of HF and H₂O₂ from a dilute bath, whose free energy is +10 kJ/mol by ωB97M-V at 1 mol/L, from three waters round each.", "cluster": {"centre": "Si2", "centre's_charge": 1.56, "centre's_neighbours": [{"atoms": "Si2–Si5", "group": "SiH₃, which leaves", "length_ang": 2.341, "bond_order": 0.9, "charge": 0.3}, {"atoms": "Si2–O1", "group": "OH", "length_ang": 1.649, "bond_order": 0.74, "charge": -0.91, "hydrogen_bonds_accepted": 0, "angle_from_the_leaving_atom": 114}, {"atoms": "Si2–O3", "group": "OH", "length_ang": 1.648, "bond_order": 0.76, "charge": -0.91, "hydrogen_bonds_accepted": 0, "angle_from_the_leaving_atom": 105}, {"atoms": "Si2–O4", "group": "OH", "length_ang": 1.649, "bond_order": 0.74, "charge": -0.91, "hydrogen_bonds_accepted": 0, "angle_from_the_leaving_atom": 114}], "highest_filled_eV": -10.131, "lowest_empty_eV": 0.69}, "etchant_with_its_waters": {"molecules": "H₂O₂ + HF + 3 H₂O", "highest_filled_eV": -10.851}}, "mechanism": "oxidation in several steps", "lowest_path_found": [{"point": "the reactants' complex", "molecules": "Si₂H₆O₃ + H₂O₂ + HF + 3 H₂O", "free_energy_at_25_C_kJ_per_mol": {"ωB97M-V": 16.2, "PBE0-D3(BJ)": 8.8, "r²SCAN-D4": 7.4, "LC-ωPBE-D3(BJ)": 16.6, "ωB97M-V in C-PCM": 13.9}, "energy_without_thermal_terms_by_ωB97M-V_kJ_per_mol": -44.7, "centre": "Si2", "centre's_charge": 1.53, "centre's_neighbours": [{"atoms": "Si2–Si5", "group": "SiH₃, which leaves", "length_ang": 2.34, "bond_order": 0.91, "charge": 0.32}, {"atoms": "Si2–O1", "group": "OH", "length_ang": 1.665, "bond_order": 0.7, "charge": -0.89, "hydrogen_bonds_accepted": 1, "angle_from_the_leaving_atom": 112}, {"atoms": "Si2–O3", "group": "OH", "length_ang": 1.63, "bond_order": 0.81, "charge": -0.92, "hydrogen_bonds_accepted": 0, "angle_from_the_leaving_atom": 109}, {"atoms": "Si2–O4", "group": "OH", "length_ang": 1.654, "bond_order": 0.71, "charge": -0.9, "hydrogen_bonds_accepted": 1, "angle_from_the_leaving_atom": 111}]}, {"point": "saddle 1", "what": "Between the two ends of its descents, Si2–O7 forms and H19 moves from O7 to F8.", "unstable_mode_per_cm": "153i", "that_mode_mostly_changes": ["O7–H19", "F8–H19", "Si2–O7"], "free_energy_at_25_C_kJ_per_mol": {"ωB97M-V": 69.0, "PBE0-D3(BJ)": 65.6, "r²SCAN-D4": 54.5, "LC-ωPBE-D3(BJ)": 68.9, "ωB97M-V in C-PCM": 73.2}, "energy_without_thermal_terms_by_ωB97M-V_kJ_per_mol": 7.4, "centre": "Si2", "centre's_charge": 1.51, "centre's_neighbours": [{"atoms": "Si2–Si5", "group": "SiH₃, which leaves", "length_ang": 2.362, "bond_order": 0.87, "charge": 0.28}, {"atoms": "Si2–O1", "group": "OH", "length_ang": 1.698, "bond_order": 0.65, "charge": -0.86, "hydrogen_bonds_accepted": 1, "angle_from_the_leaving_atom": 125}, {"atoms": "Si2–O3", "group": "OH", "length_ang": 1.664, "bond_order": 0.73, "charge": -0.91, "hydrogen_bonds_accepted": 0, "angle_from_the_leaving_atom": 120}, {"atoms": "Si2–O4", "group": "OH", "length_ang": 1.72, "bond_order": 0.62, "charge": -0.9, "hydrogen_bonds_accepted": 1, "angle_from_the_leaving_atom": 91}, {"atoms": "Si2–O7", "group": "O(O)", "length_ang": 2.057, "bond_order": 0.33, "charge": -0.46, "hydrogen_bonds_accepted": 1, "angle_from_the_leaving_atom": 83}], "other_changing_bonds": [{"atoms": "O7–H19", "length_ang": 1.222, "bond_order": 0.41}, {"atoms": "F8–H19", "length_ang": 1.129, "bond_order": 0.42}]}, {"point": "intermediate 1", "what": "an adduct", "molecules": "Si₂H₇O₅⁻ + HF + H₃O⁺ + 2 H₂O", "free_energy_at_25_C_kJ_per_mol": {"ωB97M-V": 66.1, "PBE0-D3(BJ)": 60.8, "r²SCAN-D4": 49.5, "LC-ωPBE-D3(BJ)": 69.2, "ωB97M-V in C-PCM": 65.7}, "energy_without_thermal_terms_by_ωB97M-V_kJ_per_mol": 5.8, "centre": "Si2", "centre's_charge": 1.52, "centre's_neighbours": [{"atoms": "Si2–Si5", "group": "SiH₃, which leaves", "length_ang": 2.374, "bond_order": 0.84, "charge": 0.28}, {"atoms": "Si2–O1", "group": "OH", "length_ang": 1.695, "bond_order": 0.67, "charge": -0.88, "hydrogen_bonds_accepted": 1, "angle_from_the_leaving_atom": 121}, {"atoms": "Si2–O3", "group": "OH", "length_ang": 1.774, "bond_order": 0.53, "charge": -0.86, "hydrogen_bonds_accepted": 1, "angle_from_the_leaving_atom": 93}, {"atoms": "Si2–O4", "group": "OH", "length_ang": 1.712, "bond_order": 0.62, "charge": -0.82, "hydrogen_bonds_accepted": 1, "angle_from_the_leaving_atom": 127}, {"atoms": "Si2–O6", "group": "O(O)", "length_ang": 1.796, "bond_order": 0.55, "charge": -0.58, "hydrogen_bonds_accepted": 0, "angle_from_the_leaving_atom": 82}]}, {"point": "saddle 2", "what": "Between the two ends of its descents, Si5–O6 forms, Si2–Si5 breaks, O6–O7 breaks, H14 moves from O4 to O7 and H20 moves from F8 to O4.", "unstable_mode_per_cm": "478i", "that_mode_mostly_changes": ["O6–O7", "Si5–O6"], "free_energy_at_25_C_kJ_per_mol": {"ωB97M-V": 98.6, "PBE0-D3(BJ)": 79.5, "r²SCAN-D4": 45.6, "LC-ωPBE-D3(BJ)": 118.4, "ωB97M-V in C-PCM": 98.6}, "energy_without_thermal_terms_by_ωB97M-V_kJ_per_mol": 41.6, "centre": "Si2", "centre's_charge": 1.63, "centre's_neighbours": [{"atoms": "Si2–Si5", "group": "SiH₃(O), which leaves", "length_ang": 2.475, "bond_order": 0.63, "charge": 0.31}, {"atoms": "Si2–O1", "group": "OH", "length_ang": 1.683, "bond_order": 0.66, "charge": -0.89, "hydrogen_bonds_accepted": 1, "angle_from_the_leaving_atom": 108}, {"atoms": "Si2–O3", "group": "OH", "length_ang": 1.718, "bond_order": 0.61, "charge": -0.86, "hydrogen_bonds_accepted": 1, "angle_from_the_leaving_atom": 94}, {"atoms": "Si2–O4", "group": "OH", "length_ang": 1.715, "bond_order": 0.61, "charge": -0.83, "hydrogen_bonds_accepted": 1, "angle_from_the_leaving_atom": 144}, {"atoms": "Si2–O6", "group": "O(O)(Si)", "length_ang": 1.708, "bond_order": 0.66, "charge": -0.59, "hydrogen_bonds_accepted": 0, "angle_from_the_leaving_atom": 68}], "other_changing_bonds": [{"atoms": "O4–H20", "length_ang": 1.372, "bond_order": 0.28}, {"atoms": "Si5–O6", "length_ang": 2.412, "bond_order": 0.21}, {"atoms": "O6–O7", "length_ang": 1.666, "bond_order": 0.75}, {"atoms": "F8–H20", "length_ang": 1.028, "bond_order": 0.53}]}, {"point": "the products' complex", "molecules": "Si₂H₆O₄ + HF + 4 H₂O", "free_energy_at_25_C_kJ_per_mol": {"ωB97M-V": -539.7, "PBE0-D3(BJ)": -521.9, "r²SCAN-D4": -535.9, "LC-ωPBE-D3(BJ)": -529.4, "ωB97M-V in C-PCM": -546.8}, "energy_without_thermal_terms_by_ωB97M-V_kJ_per_mol": -599.8, "centre": "Si2", "centre's_charge": 1.95, "centre's_neighbours": [{"atoms": "Si2–Si5", "group": "SiH₃(O), which leaves", "length_ang": 3.15, "bond_order": 0, "charge": 1.05}, {"atoms": "Si2–O1", "group": "OH", "length_ang": 1.654, "bond_order": 0.7, "charge": -0.89, "hydrogen_bonds_accepted": 1}, {"atoms": "Si2–O3", "group": "OH", "length_ang": 1.624, "bond_order": 0.78, "charge": -0.94, "hydrogen_bonds_accepted": 0}, {"atoms": "Si2–O4", "group": "OH", "length_ang": 1.629, "bond_order": 0.77, "charge": -0.94, "hydrogen_bonds_accepted": 0}, {"atoms": "Si2–O6", "group": "O(Si)", "length_ang": 1.619, "bond_order": 0.73, "charge": -1.02, "hydrogen_bonds_accepted": 0}]}], "barrier": {"at_25_C_kJ_per_mol": {"ωB97M-V": 98.6, "PBE0-D3(BJ)": 79.5, "r²SCAN-D4": 54.5, "LC-ωPBE-D3(BJ)": 118.4, "ωB97M-V in C-PCM": 98.6}, "range_over_the_methods_kJ_per_mol": 63.9, "that_range_as_percent_of_ωB97M-V's_barrier": 65, "by_ωB97M-V_it_runs": "from the separate reactants to saddle 2", "its_parts_by_ωB97M-V_kJ_per_mol": {"energy_in_a_vacuum": 7.5, "the_continuum": 34.1, "zero_point_energy": 3.1, "thermal_enthalpy": -2.4, "minus_T_times_entropy": 56.3}, "the_same_rise_by_the_structures'_B3LYP-D4_kJ_per_mol": 76.7}, "rates": [{"celsius": 25, "barrier_by_ωB97M-V_kJ_per_mol": 98.6, "log10_of_the_rate_per_second_with_1_mol_per_L_of_etchant_with_its_parts_together": {"ωB97M-V": -4.5, "PBE0-D3(BJ)": -1.1, "r²SCAN-D4": 3.2, "LC-ωPBE-D3(BJ)": -7.9, "ωB97M-V in C-PCM": -4.5}}, {"celsius": 80, "barrier_by_ωB97M-V_kJ_per_mol": 109.5, "log10_of_the_rate_per_second_with_1_mol_per_L_of_etchant_with_its_parts_together": {"ωB97M-V": -3.3, "PBE0-D3(BJ)": -0.5, "r²SCAN-D4": 3.1, "LC-ωPBE-D3(BJ)": -6.3, "ωB97M-V in C-PCM": -3.3}}], "another_path": {"mechanism": "oxidation in several steps", "points": ["the reactants' complex", "saddle 1", "intermediate 1", {"point": "saddle 3", "what": "Between the two ends of its descents, H20 moves from O11 to O1.", "unstable_mode_per_cm": "546i", "that_mode_mostly_changes": ["O11–H20", "O1–H20"], "free_energy_at_25_C_kJ_per_mol": {"ωB97M-V": 63.5, "PBE0-D3(BJ)": 59.3, "r²SCAN-D4": 49.5, "LC-ωPBE-D3(BJ)": 64.3, "ωB97M-V in C-PCM": 61.0}, "energy_without_thermal_terms_by_ωB97M-V_kJ_per_mol": 8.6, "note": "By ωB97M-V, with the thermal terms, it lies under a neighbouring minimum, and so is no barrier from that side.", "centre": "Si2", "centre's_charge": 1.5, "centre's_neighbours": [{"atoms": "Si2–Si5", "group": "SiH₃, which leaves", "length_ang": 2.362, "bond_order": 0.87, "charge": 0.3}, {"atoms": "Si2–O1", "group": "OH₂", "length_ang": 1.827, "bond_order": 0.47, "charge": -0.77, "hydrogen_bonds_accepted": 0, "angle_from_the_leaving_atom": 91}, {"atoms": "Si2–O3", "group": "OH", "length_ang": 1.675, "bond_order": 0.7, "charge": -0.88, "hydrogen_bonds_accepted": 1, "angle_from_the_leaving_atom": 123}, {"atoms": "Si2–O4", "group": "OH", "length_ang": 1.685, "bond_order": 0.69, "charge": -0.88, "hydrogen_bonds_accepted": 1, "angle_from_the_leaving_atom": 122}, {"atoms": "Si2–O7", "group": "O(O)", "length_ang": 1.853, "bond_order": 0.47, "charge": -0.51, "hydrogen_bonds_accepted": 1, "angle_from_the_leaving_atom": 84}], "other_changing_bonds": [{"atoms": "O1–H20", "length_ang": 1.196, "bond_order": 0.43}, {"atoms": "O11–H20", "length_ang": 1.225, "bond_order": 0.41}]}, {"point": "intermediate 2", "what": "an adduct", "molecules": "Si₂H₈O₅ + HF + 3 H₂O", "free_energy_at_25_C_kJ_per_mol": {"ωB97M-V": 49.5, "PBE0-D3(BJ)": 54.0, "r²SCAN-D4": 44.9, "LC-ωPBE-D3(BJ)": 55.6, "ωB97M-V in C-PCM": 50.9}, "energy_without_thermal_terms_by_ωB97M-V_kJ_per_mol": -10.5, "centre": "Si2", "centre's_charge": 1.5, "centre's_neighbours": [{"atoms": "Si2–Si5", "group": "SiH₃, which leaves", "length_ang": 2.354, "bond_order": 0.87, "charge": 0.31}, {"atoms": "Si2–O1", "group": "OH", "length_ang": 1.687, "bond_order": 0.66, "charge": -0.84, "hydrogen_bonds_accepted": 1, "angle_from_the_leaving_atom": 121}, {"atoms": "Si2–O3", "group": "OH", "length_ang": 1.667, "bond_order": 0.73, "charge": -0.91, "hydrogen_bonds_accepted": 0, "angle_from_the_leaving_atom": 124}, {"atoms": "Si2–O4", "group": "OH₂", "length_ang": 1.975, "bond_order": 0.35, "charge": -0.72, "hydrogen_bonds_accepted": 0, "angle_from_the_leaving_atom": 85}, {"atoms": "Si2–O6", "group": "O(O)", "length_ang": 1.757, "bond_order": 0.59, "charge": -0.57, "hydrogen_bonds_accepted": 0, "angle_from_the_leaving_atom": 88}]}, {"point": "saddle 4", "what": "Between the two ends of its descents, Si5–O6 forms, Si2–Si5 breaks, O6–O7 breaks, H14 moves from O4 to O7, H20 moves from F8 to O4, H21 moves from O9 to F8 and H25 moves from O3 to O9.", "unstable_mode_per_cm": "474i", "that_mode_mostly_changes": ["O6–O7", "Si5–O6"], "free_energy_at_25_C_kJ_per_mol": {"ωB97M-V": 105.3, "PBE0-D3(BJ)": 88.0, "r²SCAN-D4": 52.3, "LC-ωPBE-D3(BJ)": 125.8, "ωB97M-V in C-PCM": 104.1}, "energy_without_thermal_terms_by_ωB97M-V_kJ_per_mol": 43.6, "centre": "Si2", "centre's_charge": 1.61, "centre's_neighbours": [{"atoms": "Si2–Si5", "group": "SiH₃(O), which leaves", "length_ang": 2.464, "bond_order": 0.64, "charge": 0.32}, {"atoms": "Si2–O1", "group": "OH", "length_ang": 1.673, "bond_order": 0.69, "charge": -0.9, "hydrogen_bonds_accepted": 1, "angle_from_the_leaving_atom": 114}, {"atoms": "Si2–O3", "group": "OH", "length_ang": 1.733, "bond_order": 0.58, "charge": -0.85, "hydrogen_bonds_accepted": 1, "angle_from_the_leaving_atom": 93}, {"atoms": "Si2–O4", "group": "OH", "length_ang": 1.717, "bond_order": 0.61, "charge": -0.82, "hydrogen_bonds_accepted": 1, "angle_from_the_leaving_atom": 136}, {"atoms": "Si2–O6", "group": "O(O)(Si)", "length_ang": 1.715, "bond_order": 0.65, "charge": -0.59, "hydrogen_bonds_accepted": 0, "angle_from_the_leaving_atom": 68}], "other_changing_bonds": [{"atoms": "O3–H25", "length_ang": 1.512, "bond_order": 0.2}, {"atoms": "O4–H20", "length_ang": 1.377, "bond_order": 0.28}, {"atoms": "Si5–O6", "length_ang": 2.418, "bond_order": 0.2}, {"atoms": "O6–O7", "length_ang": 1.659, "bond_order": 0.75}, {"atoms": "F8–H20", "length_ang": 1.03, "bond_order": 0.53}, {"atoms": "O9–H25", "length_ang": 1.039, "bond_order": 0.63}]}, "the products' complex"], "barrier_at_25_C_kJ_per_mol": {"ωB97M-V": 105.3, "PBE0-D3(BJ)": 88.0, "r²SCAN-D4": 54.5, "LC-ωPBE-D3(BJ)": 125.8, "ωB97M-V in C-PCM": 104.1}}, "net_reaction": {"about": "That bond's reaction with the neutral reagent, between separate molecules in the continuum with no explicit water, each at 1 mol/L but for water, which is pure. The path's own products may differ from these, as by taking up water. Against eight measured equilibria, ωB97M-V's net reactions are 28 kJ/mol (109%) too favourable for the four in which HF replaces a borate's OH, and 6 (47%) off on average for the rest.", "smiles": "OO + O[Si](O)(O)[SiH3] >> O + O[Si](O)(O)O[SiH3]", "free_energy_at_25_C_kJ_per_mol": {"ωB97M-V": -546.9, "PBE0-D3(BJ)": -521.1, "r²SCAN-D4": -536.5, "LC-ωPBE-D3(BJ)": -535.5, "CCSD(T)": -557.8, "ωB97M-V in C-PCM": -549.1}, "energy_without_thermal_terms_by_ωB97M-V_kJ_per_mol": -563.2}, "other_saddles_or_held_points": {"about": "These are the structures' own B3LYP-D4 energies, with no thermal terms, above the reactants' complex. None is on the paths above.", "list": [{"between": ["the reactants' complex", "the products' complex"], "is_a_saddle": true, "energy_kJ_per_mol": 99.7, "changing_bonds_ang": ["Si–Si 2.47", "Si–O 2.58", "O–O 1.69", "O–H 1.44", "F–H 1.01", "O–H 1.05", "O–H 1.47"]}]}, "starts_in_the_search": 7655, "series": ["Si–SiH₃, with OH or SiH₃ on the centre, in which what changes is the number of SiH₃ groups on the centre", "Si–SiH₃, with H or OH on the centre, in which what changes is the number of OH groups on the centre", "Si–SiH₃, with OH or F on the centre, in which what changes is the number of F groups on the centre", "M(OH)₃–M′H₃, in which what changes is the elements M and M′", "Si(OH)₃ bound to a larger piece of Si or SiGe, in which what changes is the group that leaves", "Si(OH)₃ bound to a substituted Si, in which what changes is the group that leaves", "Si(OH)₃ bound to a dopant, in which what changes is the group that leaves", "Si(OH)₃–SiH₃ with each etchant"], "structures_ang": {"the separate cluster": ["O -1.732 -1.015 0.006", "Si -0.203 -0.495 -0.323", "O 0.936 -1.598 0.124", "O -0.298 -0.325 -1.960", "Si 0.374 1.481 0.791", "H -1.951 -1.254 0.920", "H 0.886 -2.505 -0.220", "H 0.492 -0.037 -2.441", "H 0.319 1.281 2.263", "H -0.574 2.564 0.421", "H 1.750 1.904 0.418"], "the reactants' complex": ["O -1.457 -1.112 -0.573", "Si -1.364 0.549 -0.657", "O -0.305 0.911 -1.842", "O -0.778 1.116 0.782", "Si -3.425 1.528 -1.174", "O 1.732 2.189 0.877", "O 2.598 1.040 0.921", "F -0.641 -0.486 2.887", "O 2.169 -0.141 -1.446", "O 1.506 -1.147 2.134", "O 1.022 -2.318 -0.260", "H -2.103 -1.519 0.026", "H 0.628 0.578 -1.777", "H -0.845 0.553 1.594", "H -3.905 1.072 -2.505", "H -3.301 3.009 -1.190", "H -4.432 1.146 -0.149", "H 0.820 1.794 0.874", "H 2.558 0.679 -0.009", "H 0.337 -0.810 2.569", "H 2.814 -0.263 -2.160", "H 1.907 -1.043 -1.139", "H 1.364 -1.692 1.316", "H 1.927 -0.315 1.796", "H 0.085 -2.057 -0.420", "H 1.088 -3.261 -0.474"], "saddle 1": ["O 1.492 -0.416 0.226", "Si 0.100 -1.205 0.794", "O 0.401 -2.737 1.370", "O 0.102 -0.395 2.311", "Si -2.117 -0.505 0.374", "O 1.212 -2.450 -1.655", "O -0.051 -1.985 -1.103", "F -0.675 -0.362 -2.686", "O -0.116 2.341 2.129", "O 1.222 2.145 -0.051", "O -0.302 2.192 -2.086", "H 1.890 -0.819 -0.565", "H 0.424 -3.450 0.716", "H 0.897 -0.522 2.855", "H -2.910 -0.697 1.619", "H -2.157 0.945 0.045", "H -2.813 -1.239 -0.713", "H 1.121 -3.418 -1.596", "H -0.384 -1.149 -1.930", "H 0.120 2.607 -2.854", "H 0.353 2.778 2.856", "H -0.074 1.370 2.325", "H 1.425 1.150 0.034", "H 0.684 2.359 0.798", "H -0.440 1.242 -2.337", "H 0.597 2.221 -0.876"], "intermediate 1": ["O -0.849 1.096 1.399", "Si 0.683 0.684 0.802", "O 0.207 0.948 -0.886", "O 0.784 -0.982 0.421", "Si 2.428 2.290 0.679", "O 1.406 0.399 2.422", "O 0.874 -0.792 3.119", "F 1.340 -2.169 -1.594", "O -1.846 -0.144 -1.843", "O -3.038 -0.198 0.434", "O -1.132 -2.479 -2.680", "H -0.887 1.140 2.367", "H 0.179 1.878 -1.156", "H 0.945 -1.529 1.211", "H 3.670 1.635 0.173", "H 2.096 3.369 -0.298", "H 2.780 2.958 1.961", "H -0.193 -2.485 -2.389", "H 1.672 -1.110 3.576", "H 1.110 -1.644 -0.749", "H -1.609 -1.075 -2.190", "H -2.431 -0.234 -1.010", "H -2.302 0.305 0.869", "H -3.818 0.375 0.493", "H -0.964 0.301 -1.485", "H -1.104 -2.538 -3.648"], "saddle 2": ["O -0.806 1.022 1.385", "Si 0.685 0.559 0.755", "O 0.393 0.812 -0.919", "O 0.592 -1.136 0.508", "Si 2.248 2.466 0.964", "O 1.706 0.417 2.116", "O 1.482 -0.945 3.049", "F 1.066 -2.497 -1.411", "O -1.793 -0.092 -1.970", "O -3.065 0.020 0.241", "O -1.339 -2.516 -2.649", "H -0.837 1.109 2.349", "H 0.516 1.720 -1.236", "H 0.866 -1.591 1.332", "H 3.678 2.113 0.753", "H 1.900 3.419 -0.142", "H 2.149 3.254 2.221", "H -0.430 -2.634 -2.289", "H 2.420 -1.172 3.164", "H 0.875 -1.896 -0.599", "H -1.651 -1.067 -2.268", "H -2.405 -0.082 -1.140", "H -2.316 0.419 0.753", "H -3.780 0.675 0.265", "H -0.897 0.254 -1.623", "H -1.258 -2.631 -3.609"], "the products' complex": ["O 0.120 -1.840 0.701", "Si -0.457 -1.233 -0.725", "O -1.612 -0.164 -0.324", "O 0.735 -0.590 -1.629", "Si -1.727 -3.028 -2.981", "O -1.111 -2.453 -1.566", "O 1.830 1.661 -0.589", "F 2.869 0.934 1.768", "O -0.717 2.346 0.117", "O -0.932 1.772 2.787", "O 0.953 -0.124 2.679", "H 0.758 -2.570 0.664", "H -1.355 0.784 -0.182", "H 1.197 0.220 -1.293", "H -1.916 -4.488 -2.832", "H -0.785 -2.751 -4.091", "H -3.029 -2.376 -3.261", "H 0.624 -0.769 2.006", "H 2.432 2.199 -1.125", "H 2.312 1.451 0.246", "H 0.224 2.267 -0.179", "H -1.096 3.099 -0.362", "H -0.678 2.517 3.353", "H -0.886 2.116 1.863", "H 0.238 0.570 2.766", "H 2.007 0.451 2.188"], "saddle 3": ["O -1.497 -0.570 -0.392", "Si -0.287 0.400 0.575", "O 0.528 -1.032 0.880", "O 0.210 1.223 -0.808", "Si -1.997 1.219 1.982", "O 2.258 1.022 1.538", "O 0.843 1.360 1.688", "F 0.939 3.823 1.752", "O 0.852 -0.122 -3.132", "O 0.691 -3.430 -0.460", "O -0.750 -2.015 -2.184", "H 0.690 -2.608 0.088", "H 1.384 -0.885 1.316", "H 0.860 1.925 -0.653", "H -1.699 2.528 2.617", "H -2.223 0.229 3.072", "H -3.279 1.357 1.235", "H 2.538 0.956 2.469", "H 0.870 2.834 1.720", "H -1.152 -1.291 -1.281", "H 0.642 0.446 -2.351", "H 0.525 0.368 -3.902", "H -0.128 -1.407 -2.681", "H 1.621 -3.590 -0.680", "H -0.169 -2.668 -1.696", "H -2.266 -0.072 -0.712"], "intermediate 2": ["O 0.881 -0.788 0.284", "Si 0.162 0.463 1.158", "O -1.326 0.077 1.804", "O -0.895 0.972 -0.430", "Si 1.021 2.652 1.054", "O 1.134 0.211 2.600", "O 0.880 -1.056 3.292", "F 2.479 -2.281 1.309", "O 0.410 0.964 -2.734", "O -0.175 -1.657 -2.044", "O -2.709 -0.862 -1.231", "H 0.499 -1.114 -0.574", "H -1.271 -0.307 2.692", "H -1.643 0.355 -0.658", "H 2.222 2.878 1.900", "H 1.380 3.005 -0.348", "H -0.032 3.608 1.495", "H -0.378 1.088 -1.283", "H 1.527 -1.654 2.864", "H 1.834 -1.666 0.828", "H 1.348 1.199 -2.653", "H 0.388 -0.018 -2.730", "H -0.018 -2.572 -2.320", "H -1.140 -1.575 -1.875", "H -3.389 -0.572 -1.860", "H -3.189 -1.349 -0.541"], "saddle 4": ["O -0.695 0.826 0.485", "Si 0.674 0.171 -0.217", "O 0.160 0.209 -1.871", "O 0.534 -1.541 -0.219", "Si 2.490 1.795 -0.586", "O 1.806 0.173 1.072", "O 1.491 -0.893 2.304", "F -0.896 -3.082 -1.390", "O -2.046 -0.926 -2.418", "O -0.413 0.832 3.219", "O -3.146 0.181 -0.445", "H -0.653 0.931 1.468", "H 0.226 1.071 -2.309", "H 0.851 -1.910 0.627", "H 3.788 1.144 -0.912", "H 2.109 2.584 -1.802", "H 2.729 2.794 0.488", "H -3.580 -0.429 0.173", "H 2.399 -0.979 2.641", "H -0.275 -2.433 -0.887", "H -1.828 -1.860 -2.161", "H -2.617 -0.530 -1.632", "H -0.029 1.646 3.577", "H 0.349 0.214 3.105", "H -1.138 -0.433 -2.303", "H -2.290 0.446 -0.009"]}, "run_times": ["search by a learned potential (OrbMol-v2) plus a model of solvation (26 atoms): 779 s on 32 vCPUs (AMD EPYC).", "convergence of saddles, with the descents to their ends, by B3LYP-D4 in C-PCM water, in PySCF, 5 runs (26 atoms): 691 to 1,562 s each on 8 vCPUs (AMD EPYC, Intel Xeon).", "relaxation of the lowest candidates by B3LYP-D4 in C-PCM water, in PySCF, 4 runs (26 atoms): 323 to 503 s each on 8 vCPUs (AMD EPYC).", "vibrations by B3LYP-D4 in C-PCM water, in PySCF, 9 runs (26 atoms): 663 to 1,014 s each on 16 vCPUs (AMD EPYC, Intel Xeon).", "def2-TZVPD single points in PySCF, in four functionals in SMD water, and in ωB97M-V also in C-PCM and a vacuum, 15 runs (3 to 26 atoms): 18 to 1,464 s each on 4 vCPUs (AMD EPYC, Intel Xeon).", "search by a learned potential (OrbMol-v2) plus a model of solvation, 3 runs (11 to 15 atoms): 36 to 381 s each on 16 vCPUs (AMD EPYC).", "relaxation of the lowest candidates by B3LYP-D4 in C-PCM water, in PySCF, 5 runs (3 to 15 atoms): 17 to 195 s each on 4 vCPUs (AMD EPYC).", "vibrations by B3LYP-D4 in C-PCM water, in PySCF, 5 runs (3 to 15 atoms): 7 to 336 s each on 4 vCPUs (AMD EPYC).", "search by a learned potential (OrbMol-v2) plus a model of solvation, 2 runs (3 to 4 atoms): 10 to 60 s each on 4 vCPUs (AMD EPYC)."]}